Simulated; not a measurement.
{"formula": "MgZr4Cu", "space_group": "P4/mmm", "property": "electric field gradients and quadrupole couplings", "method": {"name": "r²SCAN", "program": "dft", "known_error": "In our tests on 74 crystals, 83 quadrupole couplings of various elements lay typically 10% from the measured ones, and within 25% four times in five, though small ones can be far off."}, "notes": ["The gradients are for atoms at rest. Vzz is the tensor's principal value of largest size. A coupling is the size of eQVzz/h, for the isotope's tabulated quadrupole moment Q (Stone, IAEA, INDC(NDS)-0833, 2021). A site's number counts its element's sites in the structure's order."], "caution": "Some of these results are doubtful; see the notes after them.", "values": {"sites": {"Mg": {"Vzz_1e21_V_per_m2": -1.1, "asymmetry": 0.0, "isotope": "25Mg", "quadrupole_coupling_size_MHz": 5.29, "highest_NQR_line_MHz": 1.59}, "Zr1": {"Vzz_1e21_V_per_m2": -0.75, "asymmetry": 0.0, "isotope": "91Zr", "quadrupole_coupling_size_MHz": 3.2, "highest_NQR_line_MHz": 0.96}, "Zr2": {"Vzz_1e21_V_per_m2": -0.42, "asymmetry": 0.0, "isotope": "91Zr", "quadrupole_coupling_size_MHz": 1.8, "highest_NQR_line_MHz": 0.54}, "Cu": {"Vzz_1e21_V_per_m2": -3.37, "asymmetry": 0.0, "Vzz_axis": "along c", "isotope": "63Cu", "quadrupole_coupling_size_MHz": 17.9, "highest_NQR_line_MHz": 8.96}}}, "structure": {"cell": {"a": 3.167, "c": 12.723}, "sites": [["Mg", "1a", 0, 0, 0], ["Zr", "2g", 0, 0, 0.3633], ["Zr", "2h", 0.5, 0.5, 0.1899], ["Cu", "1d", 0.5, 0.5, 0.5]], "relaxed_in": "r²SCAN", "starting_structure": "a calculated one from the Alexandria database"}, "ground_state": {"method": "r²SCAN", "program": "dft", "energy_above_hull_meV_per_atom": 12, "magnetic_order": "none"}, "notes_on_the_results": {"notes": ["By Löwdin's projections, Cu's d orbitals hold 9.67 electrons, and dxy + dx²−y² − (dxz + dyz)/2 − dz² is −0.02, with z along the axis of Vzz. These counts move charge from anions to cations, so they compare only between sites with like neighbours, and to about 0.03 electron. A positive imbalance makes Vzz more positive, but uneven p orbitals, which aren't counted, often outweigh it.", "At Mg, Zr1 and Zr2, a coarser mesh of k-points may change the gradient by up to a quarter, or by 0.04 × 10²¹ V/m² where it is small."]}, "run_times": {"this_property": ["r²SCAN single point with electric field gradients (6 atoms, 3,240 k-points): 11 s on 16 vCPUs (AMD EPYC).", "r²SCAN single point with electric field gradients (6 atoms, 1,452 k-points): 26 s on 4 vCPUs (AMD EPYC).", "r²SCAN single point (6 atoms, 676 k-points): 18 s on 4 vCPUs (AMD EPYC).", "Together these used 5.9 vCPU-minutes."]}}